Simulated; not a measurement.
{"about": "The threshold displacement energy is the least kinetic energy that one atom of a crystal has to be given for a defect to be left behind. It decides which ions and electrons damage the crystal in plasma etching, ion implantation and electron microscopy, and it depends strongly on the direction of the kick.", "case": "N, bonded to 3 B, in BN (hexagonal BN structure), kicked in one direction (random direction 6, along [0.16 −1 0.84 0.47], 60° from pointing at a bonded neighbour)", "series": ["Displacing N, bonded to 3 B, in BN (hexagonal BN structure), as the kick's direction (indexed in hexagonal axes) changes", "Displacing an atom X, bonded to 3 A, in crystals AX of the hexagonal BN structure, with the kick's direction fixed (random direction 6, along [0.16 −1 0.84 0.47], 60° from pointing at a bonded neighbour), as the crystal changes"], "method": "Born–Oppenheimer molecular dynamics in r²SCAN, in VASP (plane waves to 400 eV, the PAW files B_GW, N_GW_new, the Γ point alone, no spin, and Gaussian smearing of 0.1 eV), in a cell of 192 atoms at the lattice constants of r²SCAN+rVV10. One atom of the relaxed crystal is given the kick, and our own velocity Verlet integrator moves the atoms on VASP's forces. Friction on the half of the atoms that lie farthest from the kick stands in for the rest of the crystal. A trajectory ends once every atom is back on a site of its own element, though not necessarily its first one, or once the damage has stopped changing. What is left is then relaxed, and counts as damage if an atom is still out of place and the cell lies over 0.5 eV above the perfect one. The kick is raised in strides of 20%, or more while no atom gets far, and the first stride that leaves damage is halved. Where an atom first went over 1.8 bonds and came back, at under two thirds of the threshold, the kicks 9.5% on either side are tried too. This is the bulk crystal, in which the next layer stops an atom that would leave a monolayer.", "limits": "The nuclei are classical and start at rest, with no thermal or zero-point motion, which would blur the threshold. The electrons stay in their lowest state without spin, so excited states and doping play no part. The cell as a whole is neutral, though a vacancy and an interstitial in it can take opposite charges. Damage counts as lasting if it's still there at the end, however small the barrier to its healing, so much of it may not survive at room temperature. A stronger kick doesn't always leave more damage, and a narrow window of damage can be missed between the kicks that were tried, or below them.", "tests_of_the_method": "The cell's size, the friction and the rules for ending a trajectory were tested without DFT, on 180 thresholds in eight classical models of Si, diamond, SiC, GaN, CdTe, quartz and MgO, against longer runs in cells of about 4,000 atoms with no friction, and with the damage relaxed in both. Of the thresholds for any damage, 60% were the same and 86% within 20%, but 8% differed by over a factor of 1.5, and those for a vacancy and an interstitial did about as well. In the same models a search in steps of 9.5% found a lower window of damage in a tenth of the cases, a median 30% lower. The PAW files' errors at short range are from two free atoms' energy in r²SCAN, in VASP at 400 eV, less that with all electrons, in PySCF. Of 24 relaxed vacancy–interstitial pairs that were drawn at random (in Al2O3, AlN, GaAs, Ge, MgO, Si3N4, SiC, SiGe, SiO2), and run for 0.5 ps at about 250 K, 24 lasted. ", "lab_check": "In crystals of this sort these thresholds haven't been checked against measurements. In oxides, the same method's least thresholds for O came out 60% and 72% under two measured ones.", "crystal_in_r²SCAN": {"name": "BN (hexagonal BN structure)", "axes_in_which_directions_are_indexed_Å": {"a": [2.498, 0.0, 0.0], "b": [-1.249, 2.164, 0.0], "c": [0.0, 0.0, 6.498]}, "volume_per_atom_Å³": 8.78, "masses_Da": {"B": 10.81, "N": 14.01}, "shortest_distance_between_the_supercell's_images_Å": 13.0, "the_struck_atom's_bonds_Å": {"B": [1.44, 1.44, 1.44]}, "note": "The cell, and so its axes and volume, are r²SCAN+rVV10's.", "the_struck_atom's_Bader_charge": -2.21, "mean_Bader_charges": {"B": 2.21, "N": -2.22}}, "direction": {"name": "random direction 6, along [0.16 −1 0.84 0.47], 60° from pointing at a bonded neighbour", "unit_vector": [0.121, -0.788, 0.604], "atoms_near_its_line": [{"element": "B", "ahead_Å": 0.42, "aside_Å": 1.38}, {"element": "B", "ahead_Å": 0.72, "aside_Å": 1.25}, {"element": "N", "ahead_Å": 4.23, "aside_Å": 0.97}]}, "threshold_displacement_energy_in_r²SCAN": {"for_any_lasting_damage": {"eV": 23.7, "between_eV": [22.6, 24.8]}, "for_a_vacancy_and_an_interstitial": {"eV": 23.7, "between_eV": [22.6, 24.8]}, "about": "Each is the middle of the two kicks that it lies between. The second needs an empty site: one that is left over when as many sites as possible are each given an atom of their own, within 0.8 of their shortest bond, or 0.65 for an atom of another element that has a nearer site. The second is usually sought up to three times the first, or 153 eV. The first also counts switched bonds and swapped atoms, if they cost over 0.5 eV. Either counts damage among any of the crystal's elements, and not only the struck one."}, "kicks_tried_in_r²SCAN": [{"kick_eV": 11.9, "outcome": "no damage: the crystal healed", "farthest_move_of_the_struck_atom_Å": 1.43, "most_kinetic_energy_of_another_atom_eV": 0.8, "fs": 62, "steps": 35, "drift_in_energy_as_percent_of_the_kick": 1.1}, {"kick_eV": 14.3, "outcome": "no damage: the crystal healed", "farthest_move_of_the_struck_atom_Å": 1.63, "most_kinetic_energy_of_another_atom_eV": 1.2, "fs": 67, "steps": 39, "drift_in_energy_as_percent_of_the_kick": 0.4}, {"kick_eV": 17.2, "outcome": "no damage: the crystal healed", "farthest_move_of_the_struck_atom_Å": 1.87, "most_kinetic_energy_of_another_atom_eV": 1.4, "fs": 78, "steps": 48, "drift_in_energy_as_percent_of_the_kick": 0.1}, {"kick_eV": 20.6, "outcome": "no damage: the crystal healed", "farthest_move_of_the_struck_atom_Å": 2.17, "most_kinetic_energy_of_another_atom_eV": 1.6, "fs": 82, "steps": 56, "drift_in_energy_as_percent_of_the_kick": 0.1}, {"kick_eV": 22.6, "outcome": "no damage: the crystal healed", "farthest_move_of_the_struck_atom_Å": 2.46, "most_kinetic_energy_of_another_atom_eV": 1.6, "fs": 110, "steps": 73, "drift_in_energy_as_percent_of_the_kick": 0.0}, {"kick_eV": 24.8, "outcome": "damage (empty sites: 1 N; atoms between sites or sharing one: 2 N)", "farthest_move_of_the_struck_atom_Å": 4.05, "most_kinetic_energy_of_another_atom_eV": 1.3, "stored_energy_eV": 10.91, "fs": 179, "steps": 84, "drift_in_energy_as_percent_of_the_kick": -0.2}], "course_of_the_weakest_damaging_kick_in_r²SCAN": {"kick_eV": 24.8, "columns": ["fs", "the struck atom's distance from its site, Å", "its kinetic energy, eV", "the cell's potential energy, eV"], "rows": [[2.43, 0.44, 22.07, 2.72], [3.66, 0.65, 19.88, 4.79], [5.6, 0.96, 16.75, 7.58], [7.7, 1.26, 13.71, 10.18], [11.66, 1.74, 9.22, 13.5], [17.53, 2.31, 5.1, 16.75], [27.23, 2.9, 1.99, 19.38], [39.53, 3.38, 1.95, 16.83], [60.14, 4.0, 0.9, 18.92], [86.36, 3.92, 0.28, 17.72], [132.57, 3.71, 0.11, 16.51]], "highest_potential_energy": {"eV": 19.51, "as_percent_of_the_kick": 79, "fs": 25.5, "the_struck_atom's_distance_from_its_site_Å": 2.81}, "most_kinetic_energy_of_another_atom": {"element": "B", "eV": 1.26, "fs": 45.8}, "closest_approaches_Å": {"B–B": 2.23, "B–N": 1.28, "N–N": 1.48}, "error_of_the_PAW_files_for_two_free_atoms_that_close_as_percent_of_the_kick": {"B–N": 0.0, "N–N": 0.1}}, "what_it_leaves_in_r²SCAN": {"kick_eV": 24.8, "the_struck_atom_ends": "sharing a site of N with an atom of N, 3.8 Å from its start", "empty_sites": [{"element": "N", "from_the_struck_atom's_site_Å": 0.0}], "atoms_out_of_place": 2, "those_atoms": [{"atom": "the struck N (number 2)", "moved_Å": 3.79, "nearest_site": "N", "from_that_site_Å": 0.82, "from_the_nearest_empty_site_or_its_periodic_image_Å": 3.79, "shares_that_site_with_number": 159, "neighbours_Å": [["B", 1.58], ["B", 1.59], ["B", 1.59], ["N", 1.59]]}, {"atom": "another N (number 159)", "moved_Å": 0.76, "nearest_site": "N", "from_that_site_Å": 0.76, "from_the_nearest_empty_site_or_its_periodic_image_Å": 4.95, "shares_that_site_with_number": 2, "neighbours_Å": [["B", 1.58], ["B", 1.58], ["B", 1.58], ["N", 1.59]]}], "atoms_that_took_a_like_atom's_site": 0, "stored_energy_eV": 10.91, "stored_as_percent_of_the_kick": 44}, "energies_by_method": {"about": "Single points in VASP, without spin, on the r²SCAN structures from the kick of 24.8 eV, each less the perfect cell's energy in the same method. They show how far the methods agree on the energies behind the threshold, and aren't thresholds themselves.", "potential_energy_of_its_highest_frame": {"r²SCAN": {"eV": 19.51}, "PBEsol": {"eV": 18.24, "percent_over_r²SCAN": -6.5}, "RPBE": {"eV": 18.47, "percent_over_r²SCAN": -5.3}, "HSE06": {"eV": 19.81, "percent_over_r²SCAN": 1.5}, "with_other_settings": {"r²SCAN on four k-points": {"eV": 19.52, "percent_over_r²SCAN": 0.1}}, "the_methods_agree_on_its_sign": true}, "energy_stored_in_the_relaxed_damage": {"r²SCAN": {"eV": 10.91}, "PBEsol": {"eV": 10.18, "percent_over_r²SCAN": -6.7}, "RPBE": {"eV": 10.24, "percent_over_r²SCAN": -6.1}, "HSE06": {"eV": 11.11, "percent_over_r²SCAN": 1.8}, "with_other_settings": {"r²SCAN on four k-points": {"eV": 10.94, "percent_over_r²SCAN": 0.3}}, "the_methods_agree_on_its_sign": true}, "spin": "In r²SCAN, a start from parallel moments on the atoms around the damage finds no lower state with spin."}, "projectiles_from_r²SCAN's_threshold_for_any_damage": {"about": "The least energy with which each could hand a free atom of this element 23.7 eV, in one head-on collision. These aren't a real ion's thresholds: it loses energy on its way in and pushes on several atoms at once, but in a compound can hand on more by way of another element's atom.", "ions_eV": {"H": 94.6, "He": 34.3, "B": 24.1, "F": 24.3, "Ar": 30.8, "As": 44.6, "Xe": 68.0}, "electron_keV": 134.0}, "structures": {"about": "Lengths are in Å, positions are Cartesian, and atoms are counted from 0.", "primitive_cell": {"symbols": ["B", "B", "N", "N"], "cell": [[2.4985, 0.0, 0.0], [-1.2492, 2.1637, 0.0], [0.0, 0.0, 6.4979]], "positions": [[0.0, 1.4425, 1.6245], [1.2492, 0.7212, 4.8734], [0.0, 1.4425, 4.8734], [1.2492, 0.7212, 1.6245]]}, "struck_atom_of_the_primitive_cell": 2, "supercell_in_primitive_vectors": [[0, 0, 2], [5, 4, 1], [-1, 4, 1]], "struck_atom_of_the_supercell": {"number": 2, "starts_at": [0.0, 1.442, 4.873]}, "supercell_after_the_kick_of_24.8_eV": {"symbols": ["B", "B", "N", "N", "B", "B", "N", "N", "B", "B", "N", "N", "B", "B", "N", "N", "B", "B", "N", "N", "B", "B", "N", "N", "B", "B", "N", "N", "B", "B", "N", "N", "B", "B", "N", "N", "B", "B", "N", "N", "B", "B", "N", "N", "B", "B", "N", "N", "B", "B", "N", "N", "B", "B", "N", "N", "B", "B", "N", "N", "B", "B", "N", "N", "B", "B", "N", "N", "B", "B", "N", "N", "B", "B", "N", "N", "B", "B", "N", "N", "B", "B", "N", "N", "B", "B", "N", "N", "B", "B", "N", "N", "B", "B", "N", "N", "B", "B", "N", "N", "B", "B", "N", "N", "B", "B", "N", "N", "B", "B", "N", "N", "B", "B", "N", "N", "B", "B", "N", "N", "B", "B", "N", "N", "B", "B", "N", "N", "B", "B", "N", "N", "B", "B", "N", "N", "B", "B", "N", "N", "B", "B", "N", "N", "B", "B", "N", "N", "B", "B", "N", "N", "B", "B", "N", "N", "B", "B", "N", "N", "B", "B", "N", "N", "B", "B", "N", "N", "B", "B", "N", "N", "B", "B", "N", "N", "B", "B", "N", "N", "B", "B", "N", "N", "B", "B", "N", "N", "B", "B", "N", "N"], "cell": [[0.0, 0.0, 12.9958], [7.4954, 8.6549, 6.4979], [-7.4954, 8.6549, 6.4979]], "positions": [[0.0, 1.42, 1.65], [1.25, 0.75, 4.84], [0.0, -1.47, 7.3], [1.25, 0.7, 1.66], [0.0, 1.43, 8.07], [1.25, 0.75, 11.43], [0.0, 1.47, 11.42], [1.24, 0.71, 8.06], [-1.25, 3.59, 8.1], [0.0, 2.91, 11.39], [-1.25, 3.63, 11.39], [0.0, 2.88, 8.08], [-1.25, 3.59, 14.64], [0.0, 2.89, 17.86], [-1.23, 3.59, 17.86], [0.0, 2.86, 14.66], [-2.5, 5.76, 8.12], [-1.25, 5.08, 11.38], [-2.5, 5.8, 11.37], [-1.25, 5.04, 8.11], [-2.5, 5.75, 14.62], [-1.24, 5.06, 17.87], [-2.49, 5.78, 17.88], [-1.25, 5.03, 14.64], [-3.75, 7.92, 8.13], [-2.49, 7.24, 11.37], [-3.75, 7.97, 11.35], [-2.5, 7.2, 8.12], [-3.77, 7.91, 14.61], [-2.49, 7.23, 17.88], [-3.74, 7.96, 17.9], [-2.5, 7.19, 14.62], [-5.0, 10.08, 8.14], [-3.75, 9.4, 11.37], [-5.03, 10.13, 11.36], [-3.75, 9.36, 8.13], [-5.02, 10.07, 14.59], [-3.74, 9.4, 17.89], [-4.99, 10.13, 17.9], [-3.75, 9.36, 14.6], [1.25, 3.59, 8.1], [2.51, 2.91, 11.38], [1.26, 3.63, 11.38], [2.49, 2.87, 8.09], [1.25, 3.59, 14.64], [2.51, 2.91, 17.87], [1.24, 3.59, 17.87], [2.49, 2.87, 14.65], [0.0, 5.76, 8.11], [1.26, 5.08, 11.37], [0.01, 5.8, 11.37], [1.25, 5.04, 8.11], [0.0, 5.75, 14.63], [1.24, 5.07, 17.87], [0.0, 5.78, 17.87], [1.24, 5.03, 14.64], [-1.25, 7.92, 8.12], [0.01, 7.24, 11.37], [-1.25, 7.96, 11.37], [0.0, 7.2, 8.11], [-1.26, 7.91, 14.62], [0.0, 7.24, 17.87], [-1.24, 7.96, 17.87], [0.0, 7.19, 14.62], [-2.5, 10.09, 8.12], [-1.25, 9.4, 11.38], [-2.51, 10.12, 11.38], [-1.25, 9.36, 8.12], [-2.51, 10.07, 14.61], [-1.24, 9.4, 17.87], [-2.49, 10.13, 17.87], [-1.25, 9.36, 14.62], [-3.75, 12.24, 14.61], [-2.49, 11.57, 17.86], [-3.74, 12.3, 17.86], [-2.5, 11.52, 14.62], [-3.75, 12.25, 21.13], [-2.49, 11.57, 24.38], [-3.75, 12.28, 24.38], [-2.5, 11.53, 21.12], [2.5, 5.76, 8.12], [3.76, 5.08, 11.36], [2.51, 5.8, 11.36], [3.74, 5.03, 8.12], [2.5, 5.75, 14.62], [3.75, 5.08, 17.89], [2.49, 5.78, 17.89], [3.74, 5.03, 14.62], [1.25, 7.92, 8.12], [2.51, 7.24, 11.36], [1.26, 7.96, 11.37], [2.5, 7.2, 8.12], [1.25, 7.91, 14.62], [2.5, 7.23, 17.89], [1.25, 7.96, 17.88], [2.5, 7.19, 14.62], [0.0, 10.09, 8.12], [1.26, 9.4, 11.37], [0.01, 10.12, 11.38], [1.25, 9.36, 8.12], [0.0, 10.08, 14.62], [1.25, 9.4, 17.87], [0.0, 10.13, 17.86], [1.25, 9.36, 14.62], [-1.25, 12.24, 14.62], [0.01, 11.57, 17.85], [-1.24, 12.3, 17.84], [0.0, 11.52, 14.62], [-1.25, 12.27, 21.11], [0.0, 11.57, 24.39], [-1.25, 12.28, 24.4], [0.0, 11.53, 21.11], [-2.5, 14.4, 14.63], [-1.24, 13.74, 17.82], [-2.48, 14.47, 17.83], [-1.25, 13.68, 14.63], [-2.5, 14.41, 21.11], [-1.24, 13.73, 24.43], [-2.5, 14.45, 24.42], [-1.26, 13.69, 21.11], [3.74, 7.92, 8.13], [5.01, 7.25, 11.33], [3.76, 7.97, 11.35], [4.99, 7.19, 8.14], [3.76, 7.91, 14.61], [5.0, 7.24, 17.93], [3.75, 7.96, 17.91], [5.0, 7.19, 14.6], [2.49, 10.09, 8.12], [3.76, 9.4, 11.36], [2.52, 10.12, 11.37], [3.74, 9.36, 8.13], [2.51, 10.07, 14.61], [3.75, 9.4, 17.9], [2.5, 10.13, 17.88], [3.75, 9.36, 14.6], [1.25, 12.24, 14.62], [2.5, 11.57, 17.86], [1.25, 12.29, 17.84], [2.5, 11.52, 14.61], [1.24, 12.27, 21.11], [2.5, 11.56, 24.38], [1.26, 12.28, 24.4], [2.5, 11.53, 21.12], [0.0, 14.4, 14.63], [1.26, 13.74, 17.82], [0.01, 14.46, 17.77], [1.25, 13.68, 14.63], [0.0, 14.48, 21.1], [1.25, 13.73, 24.42], [0.0, 14.45, 24.47], [1.26, 13.69, 21.11], [-1.25, 16.57, 14.64], [0.01, 15.89, 17.81], [-1.22, 16.65, 17.79], [0.0, 15.85, 14.64], [-1.19, 16.53, 21.09], [0.0, 15.89, 24.46], [-1.25, 16.61, 24.48], [0.0, 15.86, 21.88], [4.99, 10.08, 8.14], [6.26, 9.41, 11.34], [5.04, 10.13, 11.35], [6.24, 9.36, 8.15], [5.01, 10.07, 14.59], [6.25, 9.4, 17.93], [5.0, 10.12, 17.91], [6.25, 9.36, 14.56], [3.75, 12.24, 14.61], [5.0, 11.57, 17.89], [3.75, 12.29, 17.87], [5.0, 11.52, 14.59], [3.74, 12.24, 21.13], [5.0, 11.57, 24.36], [3.76, 12.28, 24.37], [5.0, 11.52, 21.14], [2.5, 14.41, 14.62], [3.75, 13.74, 17.86], [2.5, 14.47, 17.83], [3.75, 13.69, 14.61], [2.5, 14.41, 21.11], [3.75, 13.73, 24.38], [2.51, 14.45, 24.41], [3.75, 13.68, 21.12], [1.25, 16.57, 14.64], [2.5, 15.91, 17.83], [1.23, 16.65, 17.79], [2.5, 15.85, 14.64], [1.18, 16.53, 21.08], [2.5, 15.89, 24.42], [1.26, 16.62, 24.47], [2.5, 15.84, 21.09]]}}, "run_times": ["r²SCAN+rVV10 relaxation of the crystal's own cell in VASP (4 atoms): 203 s on 16 vCPUs (Intel Xeon).", "r²SCAN relaxation in VASP (192 atoms): 272 s on 32 vCPUs (Intel Xeon).", "a leg of a r²SCAN trajectory in VASP, 6 runs (192 atoms): 1,294 to 2,694 s each on 32 vCPUs (AMD EPYC, Intel Xeon).", "r²SCAN relaxation after a trajectory, in VASP (192 atoms): 647 s on 32 vCPUs (AMD EPYC).", "single points in VASP (r²SCAN, PBEsol, RPBE), 3 runs (192 atoms): 157 to 171 s each on 32 vCPUs (AMD EPYC).", "single point in VASP (r²SCAN), 4 runs (192 atoms): 172 to 555 s each on 32 vCPUs (AMD EPYC).", "single points in VASP (r²SCAN, HSE06), 3 runs (192 atoms): 625 to 657 s each on 32 vCPUs (AMD EPYC).", "r²SCAN single point in VASP, with Bader's charges by critic2 (192 atoms): 228 s on 32 vCPUs (AMD EPYC)."]}